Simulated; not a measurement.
{"formula": "Li6CuB4O10", "space_group": "P-1", "property": "dielectric response", "method": {"name": "r²SCAN finite displacements for the vibrations and the Born charges, by forces and Berry phases, and HSE06 perturbation theory for the electronic permittivity, at 0 K, in its magnetic order", "program": "dft", "known_error": "In our tests of this method on magnetic insulators in which HSE06 gave a value, most of them with a U, the electronic permittivity was typically 5% from the measured one (12 crystals, whose mean errors reached 10%), and the static one typically 7% (15, many measured at room temperature, whose mean errors reached 21%)."}, "notes": ["Perturbation theory here doesn't take r²SCAN with spin, so the electronic permittivity is HSE06's, on the same structure.", "The indices and the reflectance, at normal incidence, hold well below the gap and above the vibrations, and the polarisability is by Clausius and Mossotti's relation. A single permittivity is a mean over directions, and the single index and the reflectance follow from the mean electronic permittivity. The principal indices are listed lowest first, and the birefringence is their spread.", "Tensors have x along a and y in the plane of a and b, and a Born tensor is that of the atom at its site's listed position, with a row for each direction of the field. An element's sites are numbered in the structure's order.", "The listed frequencies are harmonic, at Γ and transverse, with each degenerate set given once. Stability away from Γ wasn't calculated.", "The remaining notes are on the crystal's structure and ground state.", "r²SCAN can choose the wrong magnetic order, or give one to a crystal that really has none."], "caution": "The crystal's structure or ground state is in some doubt; see the notes after the results.", "values": {"static_permittivity": 6.44, "electronic_permittivity": 2.58, "ionic_permittivity": 3.86, "refractive_index": 1.61, "principal_refractive_indices": [1.519, 1.625, 1.675], "birefringence": 0.156, "reflectance_below_the_gap": 0.054, "electronic_polarisability_Å3_per_formula_unit": 16.4, "static_permittivity_tensor": [[5.44, 0.44, -0.62], [0.44, 6.5, -1.35], [-0.62, -1.35, 7.38]], "electronic_permittivity_tensor": [[2.36, -0.11, -0.08], [-0.11, 2.61, 0.02], [-0.08, 0.02, 2.78]], "born_charges_e": [{"site": "Li1", "mean": 1.13, "tensor": [[0.95, -0.02, -0.04], [-0.02, 1.28, -0.02], [0.01, -0.21, 1.17]]}, {"site": "Li2", "mean": 1.03, "tensor": [[0.98, 0.01, -0.1], [0, 0.82, 0.09], [-0.03, 0.07, 1.3]]}, {"site": "Li3", "mean": 1.04, "tensor": [[1.01, -0.06, 0.09], [-0.02, 1.21, -0.18], [0.03, -0.09, 0.9]]}, {"site": "Cu", "mean": 1.64, "tensor": [[1.45, -0.18, -0.33], [-0.23, 1.47, 0.02], [-0.37, 0.1, 2.01]]}, {"site": "B1", "mean": 1.99, "tensor": [[1.13, -0.62, -0.15], [-0.55, 1.96, -0.1], [-0.12, 0.11, 2.87]]}, {"site": "B2", "mean": 2.0, "tensor": [[0.82, -0.29, -0.3], [-0.32, 2.49, 0.47], [-0.17, 0.19, 2.69]]}, {"site": "O1", "mean": -1.53, "tensor": [[-1.1, 0.11, 0.22], [0.07, -1.26, -0.02], [0.27, -0.16, -2.23]]}, {"site": "O2", "mean": -1.71, "tensor": [[-1.2, 0.1, 0], [0.1, -1.45, 0.38], [-0.11, 0.43, -2.47]]}, {"site": "O3", "mean": -1.55, "tensor": [[-0.92, 0.42, 0.08], [0.42, -2.12, 0.32], [0, 0.35, -1.61]]}, {"site": "O4", "mean": -1.52, "tensor": [[-1.17, 0.19, 0.2], [0.22, -1.36, -0.52], [0.21, -0.43, -2.04]]}, {"site": "O5", "mean": -1.7, "tensor": [[-1.22, 0.25, 0.15], [0.2, -2.29, -0.43], [0.09, -0.32, -1.59]]}], "infrared_active_frequencies_cm-1": [89, 144, 159, 180, 213, 233, 246, 273, 315, 323, 340, 369, 391, 433, 461, 498, 506, 533, 560, 571, 663, 680, 690, 713, 846, 1023, 1170, 1304, 1369, 1453], "permittivity_that_each_adds": [0.11, 0.29, 0.31, 0.28, 0.02, 0.01, 0.01, 0.52, 0.06, 0.3, 0.16, 0.25, 0.04, 0.17, 0.09, 0.04, 0.15, 0.16, 0.27, 0.04, 0.02, 0.05, 0.03, 0.07, 0.01, 0.01, 0.13, 0.02, 0.16, 0.07], "other_optical_frequencies_cm-1": [98, 108, 126, 176, 178, 220, 238, 272, 286, 329, 341, 377, 409, 420, 454, 493, 495, 512, 529, 588, 661, 684, 691, 718, 853, 1014, 1161, 1320, 1379, 1518], "highest_polar_longitudinal_frequency_cm-1": 1559}, "structure": {"cell": {"a": 3.285, "b": 6.686, "c": 9.246, "alpha": 78.58, "beta": 90.11, "gamma": 86.31}, "sites": [["Li", "2i", 0.0285, 0.4798, 0.3555], ["Li", "2i", 0.4316, 0.7903, 0.531], ["Li", "2i", 0.4805, 0.6531, 0.1245], ["Cu", "1a", 0, 0, 0], ["B", "2i", 0.1275, 0.1483, 0.6852], ["B", "2i", 0.3769, 0.7771, 0.7886], ["O", "2i", 0.031, 0.2014, 0.816], ["O", "2i", 0.0561, 0.2806, 0.5546], ["O", "2i", 0.328, 0.959, 0.6761], ["O", "2i", 0.3225, 0.7851, 0.9311], ["O", "2i", 0.4707, 0.6066, 0.7326]], "relaxed_in": "r²SCAN", "starting_structure": "a calculated one from the Materials Project"}, "ground_state": {"method": "r²SCAN", "program": "dft", "energy_above_hull_meV_per_atom": 11, "magnetic_order": "ferromagnetic", "kind_of_order_is_decided_in_this_method": false}, "notes_on_the_results": {"notes": ["Of the 3.86 that the ions add to the mean permittivity, 0.52 comes from the vibration at 273 cm⁻¹ (kinetic energy 52% Li, 28% O and 14% Cu) and 0.31 from that at 159 cm⁻¹ (77% O and 18% Li). The lowest vibration that adds 0.1 or more is at 89 cm⁻¹ (60% O and 28% Cu), and adds 0.11. The polar vibrations' mean frequency, weighted by what each adds and taken over inverse squares, is 239 cm⁻¹.", "The lowest optical vibration's kinetic energy is 60% O and 28% Cu, and the highest one's 72% B and 28% O.", "The structure's symmetry forbids piezoelectricity.", "For comparison, the crystal was relaxed again and calculated wholly in PBEsol, with a U of 7 eV on Cu. Its volume there is 0.3% larger. Its gap on the k-mesh is then 2.20 eV. That gives a mean electronic permittivity of 2.87 and a static one of 7.01, with the lowest vibration at 88 cm⁻¹. That relaxation, and any run in PBEsol with phonons or Berry phases, count in this record's times, but not in its values.", "The remaining notes are on the crystal's structure and ground state.", "The magnetic order is undecided, since the lowest states are too close to rank with confidence.", "Without a U, the gap in r²SCAN of a compound with moments on an open d shell can be several times too narrow."]}, "run_times": {"this_property": ["r²SCAN finite-difference Γ-point phonons with their ground state (21 atoms, 96 k-points, spin-polarised): 7.4 min on 16 vCPUs (AMD EPYC).", "r²SCAN single point with Berry-phase polarisation, 64 runs (21 atoms, 180 k-points, spin-polarised): 12 to 39 s each on 16 vCPUs (AMD EPYC), summing to 25 min.", "HSE06 single point (21 atoms, 24 k-points, spin-polarised): 25 s on 16 vCPUs (AMD EPYC).", "HSE06 DFPT permittivity and Born charges with their ground state (21 atoms, 24 k-points, further k-points of its own for the field's response, spin-polarised): 4.7 min on 16 vCPUs (AMD EPYC).", "PBEsol+U single point, 4 runs (21 atoms, spin-polarised): from 11 s (30 k-points, light settings) to 19 s (48 k-points) on 4 vCPUs (AMD EPYC), summing to 58 s.", "PBEsol+U single point (21 atoms, 200 k-points, spin-polarised): 19 s on 16 vCPUs (AMD EPYC).", "PBEsol+U search for the lowest filling of the orbitals, 2 runs (21 atoms, 20 k-points, spin-polarised, light settings): 11 to 14 s each on 4 vCPUs (AMD EPYC).", "PBEsol+U relaxation (21 atoms, 48 k-points, spin-polarised, 6 steps): 16 s on 16 vCPUs (AMD EPYC).", "PBEsol+U single point with band energies, 2 runs (21 atoms, 200 k-points, spin-polarised): 18 s (bands at 180 k-points) and 19 s (bands at 77 k-points) on 16 vCPUs (AMD EPYC).", "PBEsol+U DFPT Γ-point phonons, permittivity and Born charges with their ground state (21 atoms, 96 k-points, further k-points of its own for the field's response, spin-polarised): 2.0 min on 16 vCPUs (AMD EPYC).", "Together these used 11 vCPU-hours."]}}